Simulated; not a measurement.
{"film": "amorphous In–Ga–Zn oxide (In:Ga:Zn = 2:1:2)", "defect": "two H in an oxygen vacancy", "method": "Plane-wave PAW DFT in VASP 6.6.1, with the potentials In_d, Ga_d_GW, Zn, O and H, at 450 eV, in a periodic amorphous cell of about 72 metal atoms, made self-consistent at the one k-point (¼, ¼, ¼). Each run begins with a rough one in PBEsol, which in a charged cell gives a BRMIX warning, as it starts from neutral atoms. Every run is a single point at a structure that r²SCAN relaxed in our DFT code, in a cell that a learned potential had quenched. A defect's structure is a minimum from a search about one site. It needn't be the lowest there, nor its charge the stable one. The cell has one defect for about 100 O, and a uniform background cancels any charge. Its O are matched to the perfect film's by the least movement, which also names any vacant site, and a distance from the defect is from the nearest of that site and its H. r²SCAN and LAK are meta-GGAs, and HSE06 is a screened hybrid. A quadrupole coupling, as NMR sees it, is C_Q = eQV_zz/h, where V_zz is the largest principal value in size of the electric field gradient at the nucleus, with the atoms at rest and no spin. η is that tensor's asymmetry, from 0 to 1, and near 1 the sign of C_Q means little. Q is 2.85783 for ²H, −25.58 for ¹⁷O, 772 for ¹¹⁵In, 107 for ⁷¹Ga and 122 for ⁶⁷Zn, in mb (Pyykkö, Mol. Phys. 116, 1328, 2018), the last good to 8%. The cores are frozen, so their polarisation is left out. The atoms described are any H, any hydroxyl's O, the nearest metal to any H on metal and, where electrons are trapped, the nearby metal or pair of metals whose spheres gain most s electrons in r²SCAN. Beside an H, those must also match the metals that hold the electrons in our DFT code. If that leaves no O or no metal, the most changed one is added, which is that within 4 Å whose 1s level the defect moves most, up or down. In, Ga and Zn count as bonded to O within 2.65, 2.35 and 2.5 Å, and to H within 2.45, 2.2 and 2.25, and H to O within 1.3.", "film's_making": "The film is modelled by 7 cubic, periodic and stoichiometric cells of 161 atoms, with no surface and no hydrogen of their own. A learned potential cooled each from a melt, at 10 K/ps from 1,900 to 700 K, at no pressure. 1 more of this film's cells was dropped for beginning to crystallise. r²SCAN relaxed the cells to zero pressure, though a cube keeps a shear stress of about 1 GPa, and aged them: it put a vacancy (neutral, and +2) or a proton at each O, or a hydride beside each metal atom, relaxed, undid that and relaxed again, and kept any form that was over 0.04 eV lower with no O–O or metal–metal bond. A wider search can still find lower ones. A sputtered or ALD film isn't made so, and its structure may differ.", "known_errors": "Against PySCF's r²SCAN with all electrons in 11 small molecules, the gradients at In, Ga and Zn were on average 10 to 12% too small with the usual potentials, and 2 to 4% with semicore ones, which free the next s and p shells. With either they were about 4% too small at O, and 3% too large at H. In four cells of amorphous InGaZnO₄, semicore potentials raised In's by 10%, Ga's by 9% and Zn's by 4%. No value here is corrected for that. In five defects' cells with the usual potentials, a cutoff of 600 eV or four k-points moved an element's in r²SCAN by under 1% on average. No larger cell was tried, and no second code has repeated a film.", "lab_check": "Against seven measured couplings of Zn, Ga and O in crystalline oxides and hydroxides, r²SCAN's median miss was 20%, which misses our bar of 15%, LAK's 20% and HSE06's 18%. r²SCAN's were 20 to 26% too small at three Ga, 43% at the one Zn, and up to 17% too large at three O. With semicore potentials, which we tried afterwards, its median miss was 18%. We found none at In or H, or in a film.", "series": "Quadrupole couplings: pairs of H in oxygen vacancies in amorphous In–Ga–Zn oxide (In:Ga:Zn = 2:1:2)", "cell": {"name": "cell 1, site 81", "atoms_with_no_defect": "In28 Ga14 Zn28 O91", "side_Å": 12.74, "film's_density_g/cm³": 6.03}, "charge": "+2", "hydrogen_is": "one H on metal and a hydroxyl", "metals_about_the_vacant_site_in_the_perfect_film": "InGaZn2", "atoms_within_4_Å_of_the_defect_or_described_below,_by_their_numbers_in_this_cell,_xyz_in_Å": "the vacant site: -0.16 -0.11 0.27; H 160: 0.00 0.00 0.00; H 161: 0.27 -2.71 1.88; O 126: 0.12 -2.57 2.84; Zn 48: 0.74 1.34 -0.75; Zn 69: 0.34 -1.40 -0.95; O 152: 1.06 -2.79 0.24; Ga 28: -2.22 0.23 0.86; O 87: -1.33 -0.22 2.56; In 15: 0.77 -0.38 2.96; Zn 60: -1.85 -1.96 3.32; O 148: -2.41 0.86 -0.88; Ga 35: 2.73 -2.20 0.76; In 7: 0.91 -4.68 3.81; O 147: 1.65 -0.72 -2.27; O 103: 1.21 1.60 2.22; O 96: -1.33 -2.01 -1.69; O 125: 2.41 -0.63 1.71; O 113: -0.41 1.79 -2.38; O 107: 2.59 1.62 -0.32; Zn 67: -1.66 0.18 -2.61; O 88: -0.06 3.12 -0.17; In 3: 1.00 -4.82 -0.41; O 156: -2.29 1.97 1.55; O 70: -0.87 -5.50 3.14; O 138: -1.24 -4.79 -0.15; O 111: -3.15 -1.38 0.85; Zn 43: -1.69 2.80 -1.21; O 77: 2.29 -5.49 2.52; In 22: -2.57 -3.12 -0.19; In 1: -0.45 3.10 1.85; O 97: 1.62 -3.26 5.19; Ga 33: 3.05 1.32 1.51; Zn 61: -1.02 -6.22 1.34; O 89: 4.04 -3.05 1.80; O 144: -1.57 -1.77 5.25", "nuclei": [{"nucleus": "²H of atom 160", "is": "an H on metal", "neighbours_(and_how_many_O_each_metal_has)": "Zn at 1.71 Å (3 O), Zn at 1.73 Å (3 O); nearest O at 2.71 and 2.90 Å", "C_Q_MHz": {"r²SCAN": -0.039, "LAK": -0.04, "HSE06": -0.041}, "η": {"r²SCAN": 0.89, "LAK": 0.88, "HSE06": 0.88}}, {"nucleus": "²H of atom 161", "is": "a hydroxyl's H", "neighbours_(and_how_many_O_each_metal_has)": "nearest O at 0.985 and 1.82 Å; its O has Zn at 2.11 Å (4 O), In at 2.28 Å (5 O), In at 2.46 Å (5 O)", "C_Q_MHz": {"r²SCAN": 0.235, "LAK": 0.234, "HSE06": 0.236}, "η": {"r²SCAN": 0.04, "LAK": 0.04, "HSE06": 0.03}}, {"nucleus": "¹⁷O of atom 126", "is": "a hydroxyl's O", "neighbours_(and_how_many_O_each_metal_has)": "Zn at 2.11 Å (4 O), In at 2.28 Å (5 O), In at 2.46 Å (5 O); H at 0.985 Å", "from_the_defect_Å": 0.99, "in_the_perfect_film": "Zn at 2.05 Å (4 O), In at 2.16 Å (5 O), In at 2.32 Å (5 O), In at 2.32 Å (5 O)", "moved_from_there_Å": 0.58, "in_the_perfect_film_in_r²SCAN": {"C_Q_MHz": -2.91, "η": 0.3}, "C_Q_MHz": {"r²SCAN": -4.69, "LAK": -4.94, "HSE06": -4.75}, "η": {"r²SCAN": 0.49, "LAK": 0.42, "HSE06": 0.52}}, {"nucleus": "⁶⁷Zn of atom 48", "is": "the nearest metal to an H on metal", "neighbours": "O at 1.91, 2.04 and 2.04 Å; H at 1.71 Å; nearest metal Zn at 2.78 Å", "from_the_defect_Å": 1.71, "in_the_perfect_film": "O at 1.92, 1.98, 2.04 and 2.05 Å; nearest metal Zn at 2.88 Å", "moved_from_there_Å": 0.05, "in_the_perfect_film_in_r²SCAN": {"C_Q_MHz": 19.4, "η": 0.55}, "C_Q_MHz": {"r²SCAN": 21.2, "LAK": 21.7, "HSE06": 21.7}, "η": {"r²SCAN": 0.71, "LAK": 0.68, "HSE06": 0.71}}], "other_atoms_within_4_Å": {"columns": "the atom (and its neighbours), its distance from the defect in Å, C_Q in MHz in the perfect film in r²SCAN, the same here in r²SCAN, LAK and HSE06, and η here in r²SCAN", "rows": ["Zn 69 (3 O and 1 H, was 4 O) 1.73 -10.0 10.6 10.6 10.7 0.66", "O 152 (InGaZn) 1.82 4.00 3.68 3.45 3.83 0.41", "Ga 28 (4 O, was 5 O) 2.18 13.6 45.2 45.6 46.5 0.18", "O 87 (In2GaZn) 2.58 -1.79 2.36 2.28 2.42 0.60", "In 15 (5 O) 2.62 352 186 -184 -196 0.99", "Zn 60 (4 O) 2.67 -21.1 -22.0 -22.4 -23.0 0.85", "O 148 (GaZn3) 2.71 -2.51 -3.72 -3.56 -3.86 0.57", "Ga 35 (4 O) 2.76 -17.3 -13.2 -13.3 -13.8 0.69", "In 7 (5 O) 2.83 249 216 215 232 0.82", "O 147 (Ga2Zn) 2.90 4.53 4.88 4.53 5.08 0.32", "O 103 (In2Ga2) 2.94 1.82 -1.22 -1.21 1.27 0.93", "O 96 (In2Zn2, was In2Zn) 2.94 3.12 3.15 2.87 3.37 0.52", "O 125 (InGa2, was In2Ga2) 2.99 4.16 4.90 4.63 5.09 0.32", "O 113 (GaZn3) 3.00 2.64 2.54 2.50 2.59 0.82", "O 107 (Ga2Zn) 3.07 5.41 5.37 5.05 5.55 0.23", "Zn 67 (5 O, was 4 O) 3.10 32.7 25.3 26.0 25.7 0.45", "O 88 (InZn3) 3.13 1.57 -1.33 -1.22 -1.46 0.81", "In 3 (5 O) 3.20 191 174 172 184 0.62", "O 156 (In3Ga) 3.25 3.15 2.87 2.79 2.95 0.77", "O 70 (InZn2) 3.26 4.54 4.10 3.73 4.34 0.50", "O 138 (In2Zn2) 3.27 -2.80 -2.77 -2.51 -3.00 0.54", "O 111 (InGaZn) 3.30 4.30 4.18 4.00 4.32 0.68", "Zn 43 (4 O) 3.49 28.5 -27.4 -27.6 -28.6 0.97", "O 77 (In3) 3.49 4.26 4.09 3.68 4.41 0.73", "In 22 (5 O) 3.54 183 178 176 190 0.76", "In 1 (6 O) 3.59 176 135 134 143 0.92", "O 97 (In2Zn, was In2Zn2) 3.62 3.67 4.70 4.42 4.89 0.28", "Ga 33 (5 O) 3.65 -15.6 -15.2 -15.5 -15.7 0.34", "Zn 61 (4 O) 3.78 17.1 16.6 16.9 16.9 0.59", "O 89 (In2GaZn) 3.78 2.96 -3.20 -3.02 -3.35 0.94", "O 144 (In2Zn) 3.95 -3.12 4.18 3.83 4.44 0.84"]}, "run_times": ["r²SCAN ground state, with core levels and field gradients, in VASP, 2 runs (161 to 162 atoms): 555 to 556 s each on 16 vCPUs (Intel Xeon).", "LAK ground state, with core levels and field gradients, in VASP (162 atoms): 867 s on 16 vCPUs (AMD EPYC).", "HSE06 ground state, with core levels and field gradients, in VASP (162 atoms): 3,466 s on 16 vCPUs (AMD EPYC)."]}